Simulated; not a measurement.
{"formula": "BaO", "space_group": "Fm-3m", "property": "surface energy and band edges", "of": {"face": "(1 0 0)", "termination": "BaO, with BaO at 2.77 Å beneath it as cut"}, "method": {"name": "r²SCAN on a slab, with HSE06 for the band edges that are marked so", "program": "dft", "known_error": "In our tests on ten faces, ionisation energies were on average 0.4 eV off in HSE06 and 0.8 in r²SCAN, and up to 1.1 and 1.7 too low (MgO), and seven faces' affinities 0.3 and 0.4 eV off on average, and up to 0.9 and 1.2; the surface energy is untested."}, "notes": ["The cut breaks 13.0 Ba–O (2.77 Å) bonds per nm², for the two new faces together.", "The slab is bare and stoichiometric. A learned potential (PET-OMat) chose its cut and starting positions, from which r²SCAN relaxed it, with its middle held. A reconstruction may have been missed.", "The remaining notes are on the crystal's structure and ground state.", "The gap in r²SCAN is typically 20 to 30% too narrow, by our tests."], "values": {"surface_energy_J_per_m2": 0.4, "ionisation_energy_eV": 3.11, "electron_affinity_eV": 0.74, "ionisation_energy_hse06_eV": 3.69, "electron_affinity_hse06_eV": 0.37, "gap_at_face_eV": 2.38, "tensile_surface_stress_averaged_over_directions_N_per_m": 1.4, "outer_atoms_move_out_from_slab_middle_A": {"O": -0.18, "Ba": -0.03}}, "measured": ["The measured electron affinity is 0.57 eV (quoted on the web site homepages.ucl.ac.uk).", "A measured value depends on the face, and on how clean and flat the surface was.", "Measured on BaO (Fm-3m): electron affinity 1 eV.", "Measured on BaO (Fm-3m): electron affinity 1.3 eV.", "Measured on BaO (Fm-3m): ionisation energy 5 eV (photoemission threshold)."], "structure": {"cell": {"a": 5.544}, "sites": [["Ba", "4a", 0, 0, 0], ["O", "4b", 0.5, 0.5, 0.5]], "relaxed_in": "r²SCAN", "starting_structure": "a measured one from the Crystallography Open Database", "slab": {"atoms": 16, "thickness_A": 22.2, "surface_cell": {"a": 3.92, "b": 3.92, "gamma": 90.0}}}, "ground_state": {"method": "r²SCAN", "program": "dft", "energy_above_hull_meV_per_atom": 0, "magnetic_order": "none"}, "run_times": {"this_property": ["The learned potential PET-OMat, first guess at the structure, which DFT may not use (2 atoms): 9 s on 4 vCPUs (AMD EPYC).", "The learned potential PET-OMat, screening and relaxations of candidate slabs, 3 runs (at most 128 atoms): from 21 s (1 face) to 44 s (7 faces) on 16 vCPUs (AMD EPYC), summing to 92 s.", "r²SCAN relaxation in a fixed cell, 3 runs (cell with vacuum): from 12 s (12 atoms, 25 k-points, 3 steps) to 25 s (16 atoms, 15 k-points, 4 steps) on 4 vCPUs (AMD EPYC), summing to 62 s.", "r²SCAN relaxation in a fixed cell, 7 runs (cell with vacuum): from 19 s (22 atoms, 15 k-points, 5 steps) to 3.3 min (72 atoms, 6 k-points, 7 steps) on 16 vCPUs, summing to 9.7 min.", "r²SCAN single point, 16 runs: from 1 s (2 atoms, 324 k-points) to 51 s (52 atoms, 3 k-points, cell with vacuum) on 4 vCPUs (AMD EPYC), summing to 4.0 min.", "r²SCAN single point, 4 runs (cell with vacuum): from 18 s (44 atoms, 12 k-points) to 63 s (72 atoms, 8 k-points) on 16 vCPUs, summing to 2.5 min.", "r²SCAN single point with band energies, 5 runs (cell with vacuum): from 12 s (16 atoms, 36 k-points, bands at 23 k-points) to 2.1 min (72 atoms, 8 k-points, bands at 18 k-points) on 16 vCPUs, summing to 4.8 min.", "r²SCAN single point with band energies (2 atoms, 6×6×6 k-mesh, bands at 1 k-point): 1 s on 4 vCPUs (AMD EPYC).", "HSE06 single point, 6 runs: from 5 s (2 atoms, 6×6×6 k-mesh) to 13 min (52 atoms, 3 k-points, cell with vacuum) on 16 vCPUs, summing to 26 min.", "Together these used 12 vCPU-hours.", "These runs were for 5 cuts of its faces together."]}}